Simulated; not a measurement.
{"formula": "C6H5BKN3", "space_group": "P-1", "property": "Bader charges", "method": {"name": "r²SCAN+rVV10, with Bader's analysis of the density", "program": "our DFT code", "known_error": "In our tests on over 100 crystals, our DFT code's and VASP's mean charges of an element differed by 0.01 e in the median, and by about 0.3 e at most, in perchlorates, where our DFT code's match a calculation with all the electrons."}, "notes": ["Sites are numbered by element in the order of the structure's list, and are given only where an element's atoms differ by 0.05 e or more.", "A Bader charge is not an oxidation state: in a salt it's usually smaller, and in an alloy it also counts how the atoms share the space.", "Our own script averages the atoms' charges, and gives any maximum of the density on a bond between two like atoms of a non-metal or metalloid to those atoms.", "The remaining notes are on the crystal's structure and ground state.", "The gap in r²SCAN+rVV10 is typically 20 to 30% too narrow, by our tests."], "values": {"mean_charges_e": {"K": 0.89, "B": 2.04, "C": 0.18, "N": -1.39, "H": 0.03}, "charges_of_unlike_sites_e": {"C1": 0.6, "C2": 0.6, "C3": -0.49, "C4": -0.11, "C5": 0.57, "C6": -0.08, "C7": 0.58, "C8": 0.6, "C9": 0.58, "C10": -0.12, "C11": -0.08, "C12": -0.5}, "mean_basin_volumes_Å3": {"K": 20.7, "B": 2.2, "C": 12.1, "N": 23.4, "H": 7.4}}, "structure": {"cell": {"a": 9.332, "b": 9.961, "c": 9.918, "alpha": 79.97, "beta": 68.27, "gamma": 82.68}, "sites": [["K", "2i", 0.0461, 0.1446, 0.3131], ["K", "2i", 0.3568, 0.5898, 0.622], ["B", "2i", 0.1325, 0.6433, 0.2489], ["B", "2i", 0.3646, 0.0579, 0.7524], ["C", "2i", 0.0283, 0.5169, 0.3089], ["C", "2i", 0.0468, 0.7699, 0.3309], ["C", "2i", 0.1731, 0.6794, 0.0706], ["C", "2i", 0.2335, 0.4634, 0.9541], ["C", "2i", 0.2523, 0.069, 0.9155], ["C", "2i", 0.277, 0.5689, 0.9928], ["C", "2i", 0.2846, 0.6023, 0.2869], ["C", "2i", 0.3052, 0.9468, 0.6931], ["C", "2i", 0.3568, 0.2025, 0.6583], ["C", "2i", 0.3766, 0.2361, 0.2412], ["C", "2i", 0.4372, 0.1239, 0.1782], ["C", "2i", 0.4555, 0.9858, 0.2585], ["N", "2i", -0.0088, 0.8647, 0.389], ["N", "2i", 0.0441, 0.5775, 0.6572], ["N", "2i", 0.1731, 0.0786, 0.0351], ["N", "2i", 0.2669, 0.8611, 0.6516], ["N", "2i", 0.358, 0.31, 0.5915], ["N", "2i", 0.3962, 0.5709, 0.3128], ["H", "2i", 0.064, 0.6947, 0.0509], ["H", "2i", 0.1131, 0.4519, 0.9734], ["H", "2i", 0.228, 0.7766, 0.0331], ["H", "2i", 0.3173, 0.3845, 0.9029], ["H", "2i", 0.3337, 0.2333, 0.3595], ["H", "2i", 0.3672, 0.3341, 0.1766], ["H", "2i", 0.3995, 0.5733, 0.9717], ["H", "2i", 0.3838, 0.9815, 0.3747], ["H", "2i", 0.4193, 0.9076, 0.2148], ["H", "2i", 0.4797, 0.1324, 0.0591]], "relaxed_in": "r²SCAN+rVV10", "starting_structure": "a measured one from the Crystallography Open Database"}, "ground_state": {"method": "r²SCAN+rVV10", "program": "our DFT code", "energy_above_hull_meV_per_atom": 319, "magnetic_order": "none"}, "notes_on_the_results": {"notes": ["The basins leave out 3% of the cell, where the density is under 0.001 electrons per bohr³."]}, "run_times": {"this_property": ["Our DFT code, r²SCAN+rVV10 single point with Bader charges (64 atoms, 48 k-points): 55 s on 16 vCPUs (AMD EPYC)."]}}